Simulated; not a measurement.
{"material": "amorphous SiO₂/largely crystalline HfO₂ with an oxide layer of 75% Sr and 25% Pr", "family": "dipole layers between amorphous silica and largely crystalline hafnia", "design": {"dopant": "Sr", "codopant": "Pr", "share": 25}, "added_cations_1e14_per_cm2": {"Pr": 1.81, "Sr": 5.44}, "method": "Learned potentials made this structure. NEP89 quenched the two films, and PET-MAD relaxed them, and then, with every mass set to 25 u, melted the middle of the stack at 5000 K, held it at 3200 K for 4.5 ps, cooled it to 1400 K in 9 ps and then to 100 K, and relaxed it. r²SCAN in our DFT code at 500 eV (PAW, Γ point, dipole correction) then relaxed it for up to 12 steps, towards 0.12 eV/Å. Atoms tagged 0 stayed where the potentials put them, and those tagged 2 moved as one body. The undoped stacks' and crystalline oxides' values were calculated beforehand in our DFT code, with the same PAW files. A threshold shift is the vacuum step of a blank, which is the same stack with a layer of HfO₂, less this stack's. The learned potential is poor for open 4f shells, so it melted La in place of Pr, and only the DFT relaxation tells the two apart. There Pr is trivalent, with its 4f electrons held in the core, so their levels are left out of the gap.", "check_against_measurements": "This method missed its check: for six elements, differences between mean shifts were 0.32 V off, where 0.25 was allowed and predicting no change gives 0.44. That supports a large change's direction, and not its size. The other quantities are unchecked. No measured shift was compared for Pr. Measured with Sr alone, in other stacks: the most negative of five caps of unknown dose (Kirsch et al., Applied Physics Letters, 2008), whose shifts were 0.25 to 0.6 V in size (Sivasubramani et al., VLSI Symposium 2007).", "limits": "There is no silicon channel, gate metal or fixed charge, and the layer was put at the interface by hand. The potentials have no explicit long-range electrostatics. PET-MAD's energies favour large dipoles more than r²SCAN's do, so it probably exaggerates differences between layers. The slab's free faces can set its gap. The melt's height is fixed by an assumed volume for each oxide, which the added thickness mostly repeats.", "note": "This is one small glass. Its step scatters from glass to glass by 0.6 to 1.2 V, depending on the layer, so only the mean of many is a prediction. A state's shares are as our DFT code divides it among the atoms, and another division would give other shares.", "caution": "Some of these results are doubtful; see the notes after them.", "zero_of_the_shifts": "The blank only adds HfO₂ to HfO₂, which should shift nothing, yet its vacuum step lies 0.26 ± 0.05 V from that of the stack with no layer, for an unknown cause. So the zero of these shifts is unsure by about that much, and those from the blank were mostly more negative than the measured ones.", "threshold_shift_of_all_cells_V": {"mean": -0.888, "standard_error": 0.077, "cells": 127, "mean_from_the_stack_with_no_layer": -0.621}, "r2SCAN": {"vacuum_step_hafnia_less_silica_eV": -0.894, "slab_gap_eV": 3.328, "highest_filled_state_shares": {"O": 0.95, "Si": 0.02, "Hf": 0.0, "Pr": 0.0, "Sr": 0.02}, "lowest_empty_state_shares": {"O": 0.4, "Si": 0.0, "Hf": 0.59, "Pr": 0.0, "Sr": 0.0}, "threshold_shift_V": -0.209, "largest_force_left_eV_per_angstrom": 0.29, "dopants": {"Pr": {"effective_coordination_number": 5.96, "oxygen_bond_angstrom": 2.428, "share_of_its_oxygens_on_Si": 0.54, "share_of_its_oxygens_on_Hf": 0.38}, "Sr": {"effective_coordination_number": 4.92, "oxygen_bond_angstrom": 2.477, "share_of_its_oxygens_on_Si": 0.59, "share_of_its_oxygens_on_Hf": 0.41}}, "Si_O_Si_bridges": 41, "oxygens_on_one_Si": 14, "O_O_bonds": 0}, "structure_from_the_learned_potentials": {"cell_angstrom": [10.5, 10.5, 29.0], "elements": "O Si O Si O O Si Si O Si O Si O O O O Si O O O O Si Si O O O Si O O O O O Si O O O O Si O O O O Si O O Si Si Si O O O Si O O Si O O O O O O Si Si O O O O O Si Si Si Si O O O O O Hf O Hf O Hf O O O O Hf O O O Hf O O O Hf Hf O O O O O Hf O O O Hf O O O O O Hf Hf Hf Hf Hf Hf O O Hf O O O O Hf Hf O Hf O O Hf O Hf O O O O Hf Hf Hf O O O O Pr O Sr O Sr O Sr Pr O O O O Sr O O Sr Sr", "tags": "11000111100000111010100001100110101010001001010000001100100111111111110012121112111122121221121111122122122212211212212221221212222211112212121111111111111111111", "positions_angstrom": [[3.558, 7.666, 12.849], [4.554, 0.727, 12.486], [5.775, 4.204, 5.481], [0.482, 7.724, 6.125], [7.397, 4.171, 7.491], [5.055, 1.285, 11.005], [9.813, 6.508, 17.019], [0.482, 6.53, 11.215], [4.765, 1.621, 13.776], [7.151, 4.893, 6.044], [1.87, 5.605, 8.36], [2.647, 4.184, 8.37], [4.549, 8.046, 6.382], [10.038, 4.964, 7.356], [6.893, 2.395, 9.555], [6.673, 5.275, 10.543], [6.332, 6.672, 9.824], [0.224, 9.252, 5.58], [7.642, 7.636, 9.58], [6.677, 8.81, 7.495], [9.969, 6.564, 15.453], [1.114, 0.074, 6.033], [10.056, 5.0, 5.725], [2.691, 8.866, 8.286], [0.391, 0.531, 7.401], [1.237, 5.516, 12.218], [6.636, 1.13, 10.538], [0.072, 7.45, 7.7], [1.223, 1.496, 5.252], [10.214, 5.888, 9.89], [1.264, 2.308, 10.688], [8.544, 4.627, 5.22], [2.367, 8.656, 9.902], [0.797, 4.043, 5.244], [7.489, 1.142, 11.902], [3.434, 2.932, 5.536], [6.817, 10.219, 9.749], [5.918, 7.465, 7.014], [4.088, 4.281, 7.635], [10.306, 6.548, 5.242], [3.118, 3.63, 9.763], [8.363, 1.619, 7.586], [0.286, 5.98, 8.381], [9.391, 2.867, 11.771], [2.669, 10.062, 6.086], [6.349, 5.057, 12.166], [9.507, 0.617, 8.208], [7.537, 9.067, 8.841], [5.611, 6.534, 8.306], [2.092, 7.518, 6.073], [8.942, 9.605, 8.313], [4.738, 3.371, 6.438], [0.089, 0.666, 12.294], [9.676, 1.12, 9.732], [7.131, 2.637, 7.976], [1.788, 3.089, 7.498], [7.069, 3.628, 12.642], [5.706, 2.26, 7.209], [6.842, 6.506, 6.076], [6.958, 6.115, 13.205], [3.8, 9.065, 10.512], [10.35, 1.775, 11.07], [4.519, 8.378, 11.834], [5.558, 7.45, 11.019], [4.823, 4.706, 12.52], [1.727, 7.292, 10.366], [5.166, 9.702, 12.609], [1.444, 9.824, 10.612], [1.472, 10.309, 12.242], [8.143, 2.437, 12.732], [1.808, 2.898, 5.86], [3.081, 8.616, 6.72], [2.482, 8.368, 16.546], [2.008, 8.966, 23.776], [7.219, 3.35, 18.158], [5.508, 8.964, 23.772], [3.565, 5.516, 18.098], [0.284, 6.645, 19.682], [0.206, 5.341, 17.868], [3.759, 2.567, 23.338], [9.04, 2.658, 19.949], [3.718, 1.573, 19.513], [3.672, 0.132, 17.953], [10.387, 7.799, 17.862], [3.761, 4.036, 21.947], [7.26, 4.035, 21.956], [5.328, 4.222, 18.294], [2.017, 6.523, 23.72], [0.353, 10.414, 18.13], [0.258, 4.039, 21.959], [7.257, 2.562, 23.342], [9.059, 5.31, 20.1], [5.239, 8.724, 16.273], [9.007, 6.522, 23.727], [3.54, 6.603, 19.741], [0.287, 1.434, 19.559], [3.229, 5.848, 15.292], [4.254, 8.09, 18.635], [1.904, 5.422, 20.191], [2.012, 3.715, 23.768], [7.262, 1.31, 21.756], [5.561, 9.612, 18.035], [3.766, 6.564, 21.761], [0.25, 1.313, 21.761], [8.488, 2.077, 14.241], [5.511, 5.154, 22.244], [0.256, 9.285, 21.962], [7.261, 6.563, 21.765], [5.423, 2.753, 19.914], [3.757, 9.284, 21.955], [9.006, 3.714, 23.776], [9.08, 3.966, 18.446], [4.22, 6.915, 16.587], [3.759, 7.816, 23.348], [2.089, 9.317, 18.265], [0.258, 7.818, 23.355], [9.008, 5.154, 22.251], [1.952, 2.558, 19.349], [5.509, 1.27, 23.708], [7.258, 7.815, 23.352], [3.757, 1.31, 21.756], [8.966, 0.156, 20.02], [7.26, 9.282, 21.957], [5.51, 6.52, 23.721], [8.896, 9.412, 18.294], [0.256, 2.566, 23.346], [5.484, 0.154, 20.017], [5.509, 10.398, 22.238], [0.26, 6.565, 21.77], [9.006, 8.966, 23.78], [2.006, 10.402, 22.244], [5.506, 3.712, 23.768], [7.536, 6.73, 19.628], [1.883, 7.894, 19.667], [1.636, 1.626, 15.594], [9.122, 7.888, 19.97], [2.006, 1.274, 23.712], [9.006, 10.402, 22.245], [7.169, 1.636, 19.661], [2.011, 5.155, 22.246], [4.17, 2.776, 17.69], [9.004, 1.272, 23.719], [2.899, 0.688, 12.257], [7.042, 8.337, 18.596], [1.677, 7.094, 14.038], [8.925, 9.536, 16.337], [1.971, 3.614, 17.052], [5.684, 5.431, 16.701], [2.934, 1.267, 9.46], [2.061, 0.127, 20.094], [2.73, 3.725, 12.059], [10.059, 0.988, 15.615], [1.496, 9.456, 13.595], [10.168, 7.51, 12.187], [10.204, 2.532, 17.671], [7.207, 0.407, 18.04], [8.402, 7.751, 13.857], [8.361, 6.042, 17.725], [5.583, 5.685, 19.924], [5.552, 3.9, 14.686], [3.331, 10.492, 15.225]]}, "structure_after_r2SCAN": {"cell_angstrom": [10.5, 10.5, 29.0], "elements": "O Si O Si O O Si Si O Si O Si O O O O Si O O O O Si Si O O O Si O O O O O Si O O O O Si O O O O Si O O Si Si Si O O O Si O O Si O O O O O O Si Si O O O O O Si Si Si Si O O O O O Hf O Hf O Hf O O O O Hf O O O Hf O O O Hf Hf O O O O O Hf O O O Hf O O O O O Hf Hf Hf Hf Hf Hf O O Hf O O O O Hf Hf O Hf O O Hf O Hf O O O O Hf Hf Hf O O O O Pr O Sr O Sr O Sr Pr O O O O Sr O O Sr Sr", "tags": "11000111100000111010100001100110101010001001010000001100100111111111110012121112111122121221121111122122122212211212212221221212222211112212121111111111111111111", "positions_angstrom": [[3.43, 7.699, 12.895], [4.641, 0.461, 12.433], [5.775, 4.204, 5.481], [0.482, 7.724, 6.125], [7.397, 4.171, 7.491], [5.097, 1.186, 11.019], [9.624, 5.934, 16.447], [0.419, 6.482, 11.126], [4.946, 1.219, 13.777], [7.151, 4.893, 6.044], [1.87, 5.605, 8.36], [2.647, 4.184, 8.37], [4.549, 8.046, 6.382], [10.038, 4.964, 7.356], [6.861, 2.42, 9.546], [6.72, 5.196, 10.469], [6.298, 6.598, 9.813], [0.224, 9.252, 5.58], [7.542, 7.681, 9.67], [6.677, 8.81, 7.495], [9.752, 6.09, 14.893], [1.114, 0.074, 6.033], [10.056, 5.0, 5.725], [2.691, 8.866, 8.286], [0.391, 0.531, 7.401], [1.184, 5.44, 12.068], [6.674, 1.147, 10.52], [0.072, 7.45, 7.7], [1.223, 1.496, 5.252], [10.122, 5.846, 9.836], [1.534, 2.03, 10.851], [8.544, 4.627, 5.22], [2.339, 8.61, 9.876], [0.797, 4.043, 5.244], [7.626, 1.234, 11.805], [3.434, 2.932, 5.536], [6.85, 10.257, 9.716], [5.918, 7.465, 7.014], [4.088, 4.281, 7.635], [10.306, 6.548, 5.242], [3.064, 3.629, 9.774], [8.363, 1.619, 7.586], [0.286, 5.98, 8.381], [9.67, 2.888, 11.698], [2.669, 10.062, 6.086], [6.391, 4.976, 12.104], [9.507, 0.617, 8.208], [7.537, 9.067, 8.841], [5.611, 6.534, 8.306], [2.092, 7.518, 6.073], [8.942, 9.605, 8.313], [4.738, 3.371, 6.438], [0.053, 0.563, 12.268], [9.785, 1.171, 9.691], [7.131, 2.637, 7.976], [1.788, 3.089, 7.498], [7.45, 3.771, 12.543], [5.706, 2.26, 7.209], [6.842, 6.506, 6.076], [6.764, 6.201, 13.046], [3.772, 8.972, 10.501], [10.521, 1.696, 11.038], [4.451, 8.209, 11.809], [5.295, 7.151, 10.946], [5.016, 4.256, 12.491], [1.654, 7.252, 10.279], [5.329, 9.468, 12.448], [1.417, 9.76, 10.592], [1.443, 10.178, 12.216], [8.386, 2.495, 12.59], [1.808, 2.898, 5.86], [3.081, 8.616, 6.72], [2.372, 7.84, 16.046], [1.9, 8.393, 23.166], [7.083, 2.771, 17.486], [5.4, 8.391, 23.162], [3.469, 4.98, 17.506], [0.164, 6.078, 19.084], [0.054, 4.787, 17.258], [3.651, 1.994, 22.728], [8.909, 2.105, 19.344], [3.619, 1.042, 18.936], [3.595, -0.408, 17.407], [10.189, 7.234, 17.272], [3.653, 3.463, 21.337], [7.152, 3.462, 21.346], [5.214, 3.682, 17.776], [1.909, 5.95, 23.11], [0.286, 9.873, 17.516], [0.15, 3.466, 21.349], [7.15, 1.989, 22.732], [8.937, 4.737, 19.485], [5.13, 8.181, 15.717], [8.9, 5.949, 23.117], [3.417, 6.056, 19.143], [0.188, 0.899, 18.951], [2.906, 5.35, 14.798], [4.169, 7.552, 18.101], [1.785, 4.86, 19.576], [1.904, 3.142, 23.158], [7.154, 0.737, 21.146], [5.467, 9.026, 17.467], [3.658, 5.992, 21.151], [0.143, 0.74, 21.151], [8.589, 2.071, 14.117], [5.403, 4.581, 21.634], [0.148, 8.712, 21.352], [7.153, 5.99, 21.155], [5.353, 2.21, 19.362], [3.649, 8.711, 21.345], [8.898, 3.141, 23.166], [8.946, 3.38, 17.829], [4.115, 6.327, 15.953], [3.652, 7.243, 22.738], [2.011, 8.795, 17.75], [0.15, 7.245, 22.745], [8.9, 4.582, 21.641], [1.853, 2.009, 18.82], [5.402, 0.698, 23.098], [7.15, 7.242, 22.742], [3.649, 0.737, 21.146], [8.873, -0.402, 19.397], [7.152, 8.709, 21.347], [5.402, 5.947, 23.111], [8.794, 8.898, 17.662], [0.149, 1.994, 22.736], [5.4, -0.406, 19.436], [5.401, 9.825, 21.628], [0.152, 5.992, 21.16], [8.898, 8.393, 23.17], [1.899, 9.829, 21.634], [5.398, 3.14, 23.158], [7.438, 6.186, 19.039], [1.755, 7.326, 19.072], [1.714, 1.315, 15.068], [9.008, 7.32, 19.407], [1.898, 0.702, 23.102], [8.899, 9.829, 21.635], [7.06, 1.061, 19.059], [1.903, 4.582, 21.636], [4.05, 2.238, 17.199], [8.896, 0.699, 23.109], [2.984, 0.325, 12.357], [6.988, 7.766, 17.944], [1.374, 6.941, 13.925], [8.877, 9.107, 15.712], [1.92, 3.197, 16.477], [5.566, 4.889, 16.165], [3.103, 1.251, 9.41], [1.958, -0.433, 19.506], [2.786, 3.753, 12.175], [10.176, 0.539, 15.004], [1.229, 9.325, 13.564], [10.123, 7.466, 12.092], [10.131, 1.972, 17.104], [7.096, -0.158, 17.439], [8.238, 7.772, 13.637], [8.19, 5.437, 17.134], [5.472, 5.121, 19.354], [6.116, 3.165, 14.528], [3.335, 10.046, 14.872]]}, "notes_on_the_results": {"known_limit": "Where our DFT code holds a lanthanide's 4f shell in the core, it uses pslibrary's PAW files with an added f projector. That projector was set by agreement with VASP, so a repeat in VASP isn't wholly independent. "}, "run_times": ["melt and quench of 2 cells with the learned potential PET-MAD, 64 runs (161 atoms): 2,069 to 5,123 s each on 4 vCPUs (AMD EPYC, Intel Xeon).", "r²SCAN relaxation in our DFT code, 127 runs (161 atoms): 134 to 1,292 s each on 16 vCPUs (AMD EPYC, Intel Xeon).", "HSE06 single point in our DFT code, 4 runs (161 atoms): 418 to 782 s each on 16 vCPUs (AMD EPYC, Intel Xeon)."]}